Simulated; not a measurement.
{"formula": "VRhPt2", "space_group": "Amm2", "property": "orbital make-up of the electronic states", "method": {"name": "r²SCAN, with Löwdin's projections of the states", "program": "our DFT code", "known_error": "In our tests on 61 crystals, our DFT code and VASP agreed within 0.05 eV on a centre and 1 point on a share nine times in ten, but another choice of orbitals often changes a share by 10 to 60% of itself, and typically moves a centre by 0.1 eV, or by 0.3 for an early metal's d and 0.7 for a metal's p."}, "notes": ["Our DFT code projects the states on free atoms' orbitals, made orthogonal by Löwdin's method, and our own script averages over energy, so counts and shares are approximate.", "A shell's centre is the mean energy of the middle 80% of its filled states, over all its element's atoms, and its marks are the means around their 10% and 90% points. Its count includes its share of the bonds, so a formally empty shell has one too.", "Energies are from the Fermi level, and states are counted down to −12 eV, or −17 for V 3d. A shell may have gaps between its marks, so its centre is a mean and needn't be a level. Weight in a distant band can pull a mark far out, and the centre too.", "Densities of states are of both spins, and are converged to about 5%, except beside narrow peaks and in dips. Those at the Fermi level are averaged over about 0.1 eV, so beside a steep edge they take in its tail.", "The rest of the states lies in shells that aren't named, such as most elements' outer s, or in no orbital, as between the atoms. Most metals' empty p shells aren't projected on, so their neighbours' counts and shares take in part of that weight.", "These states are calculated without spin–orbit coupling, which would split Pt 5d.", "The remaining notes are on the crystal's structure and ground state.", "r²SCAN can give a metal moments that are too large, or that the real one lacks, and can choose the wrong order."], "structure": {"cell": {"a": 4.389, "b": 5.497, "c": 9.47}, "sites": [["V", "2a", 0, 0, 0], ["V", "2b", 0.5, 0, 0.3302], ["Rh", "4d", 0, 0.2478, 0.251], ["Pt", "2a", 0, 0, 0.4962], ["Pt", "2b", 0.5, 0, 0.8325], ["Pt", "4e", 0.5, 0.2459, 0.0825]], "relaxed_in": "r²SCAN", "starting_structure": "a calculated one from the Open Quantum Materials Database"}, "values": {"filled_shells": {"V 3d": {"electrons_per_atom": 3.8, "centre_eV": -2.48, "lower_mark_eV": -5.7, "upper_mark_eV": -0.5}, "Rh 4d": {"electrons_per_atom": 8.2, "centre_eV": -3.04, "lower_mark_eV": -5.7, "upper_mark_eV": -0.9}, "Pt 5d": {"electrons_per_atom": 8.9, "centre_eV": -4.16, "lower_mark_eV": -6.4, "upper_mark_eV": -1.4}}, "states_at_the_fermi_level_per_eV_per_atom": 0.78, "mean_states_per_eV_per_atom_in_ranges_from_the_fermi_level": {"−1.5 to 0 eV": 0.85, "−0.3 to 0 eV": 0.84, "0 to 0.3 eV": 0.88, "0 to 1.5 eV": 1.25}, "shares_at_the_fermi_level_percent": {"Pt 5d": 35, "V 3d": 33, "Rh 4d": 28, "the rest": 4}, "states_at_the_fermi_level_per_eV_per_atom_of_its_element": {"V 3d": 1.01, "Rh 4d": 0.87, "Pt 5d": 0.54}}, "ground_state": {"method": "r²SCAN", "program": "our DFT code", "energy_above_hull_meV_per_atom": 18, "magnetic_order": "ferrimagnetic"}, "notes_on_the_results": {"notes": ["Within 1.5 eV of the Fermi level the density of states, per eV and atom and averaged over about 0.1 eV, is highest (1.80) at +1.05 eV. It stays above half of that from +0.18 to +1.48 eV. Within 1.5 eV of the Fermi level it is lowest (0.69) at −0.85 eV."]}, "run_times": {"this_property": ["Our DFT code, r²SCAN single point with density of states (8 atoms, 8×8×8 k-mesh, 2,940-point k-mesh for the density of states, spin-polarised): 76 s on 16 vCPUs (AMD EPYC)."]}}